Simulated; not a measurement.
{"formula": "Cr5B3", "space_group": "I4/mcm", "property": "relaxed structure and ground state", "method": {"name": "r²SCAN+D3", "program": "dft", "in_general": "The crystal is relaxed with density functional theory in a plane-wave PAW code, using r²SCAN+D3, with spin. That is r²SCAN, a meta-GGA functional, with the D3(BJ) correction for dispersion forces. DFT starts from a learned potential's guess (PET-MAD or PET-OMat) where that lies near the starting structure, and from the starting structure too where the guess goes far. A few collinear magnetic orders are tried wherever a moment survives, and the relaxation keeps the starting symmetry unless such an order lowers it. All this is at 0 K, for perfectly ordered crystals, without zero-point energy, spin–orbit coupling or a Hubbard U. D3 adds an attraction between pairs of atoms, whose strength goes by their elements and their numbers of neighbours. It is used with Becke–Johnson damping and without its three-body term. D4 has one, but its pair terms differ too, since they depend on charges and have other fitted numbers. In the binding between layers, chains or molecules, that difference outweighed the triples in about half of 38 crystals that we compared. For some elements the pairs' strength can change abruptly with the number of neighbours, which put steps of up to 75 meV per atom in the energies of their measured crystals as we scaled the cells. Such steps turned up with Cr, Mn, Fe, Co, Ni, Ge, Mo, Tc, Ru, Pd, In, Sn, W, Re, Tl and Pb, though seldom with some of them.", "caveats": ["r²SCAN puts the magnetic metals Cr, Fe and Co too low in energy beside many of their compounds, so one that has been made can seem unstable, most of all where that element is among its competing phases. In our tests, the formation energies of CoSb, Co₂P, Zr₂Co, HfCo₂, FeGe, FeSi and Cr₃Si lay about 0.1 to 0.2 eV per atom above measured ones, but those of Pt's alloys with Cr or Fe (CrPt₃, FePt, FePt₃ and Fe₃Pt) lay about as far below."]}, "notes": ["r²SCAN puts the magnetic metals Cr, Fe and Co too low in energy beside many of their compounds, so one that has been made can seem unstable, most of all where that element is among its competing phases. In our tests, the formation energies of CoSb, Co₂P, Zr₂Co, HfCo₂, FeGe, FeSi and Cr₃Si lay about 0.1 to 0.2 eV per atom above measured ones, but those of Pt's alloys with Cr or Fe (CrPt₃, FePt, FePt₃ and Fe₃Pt) lay about as far below.", "The dispersion term of r²SCAN+D3 can change abruptly with an atom's number of neighbours. As we scaled measured crystals' cells, this put steps of up to 53 meV per atom in the energies of some with Cr. We didn't check this crystal or its elements' references for such a step. One could make its cell and energy wrong."], "values": {"volume_Å3_per_atom": 8.92, "density_g_per_cm3": 6.81, "formation_energy_eV_per_atom": -0.312, "band_gap_eV": 0.0, "magnetic_order": "none"}, "structure": {"cell": {"a": 5.39, "c": 9.823}, "sites": [["Cr", "4c", 0, 0, 0], ["Cr", "16l", 0.1712, 0.6712, 0.146], ["B", "4a", 0, 0, 0.25], ["B", "8h", 0.3818, 0.8818, 0]], "relaxed_in": "r²SCAN+D3", "starting_structure": "a calculated one from the Materials Project", "before_relaxation": {"space_group": "I4/mcm", "cell": {"a": 5.41, "c": 9.864}, "sites": [["Cr", "4c", 0, 0, 0], ["Cr", "16l", 0.1711, 0.6711, 0.146], ["B", "4a", 0, 0, 0.25], ["B", "8h", 0.3819, 0.8819, 0]]}}, "notes_on_the_results": {"notes": ["Relaxed Cr₅B₃: space group I4/mcm, 16 atoms in the primitive cell, 8.92 Å³ per atom, 6.81 g/cm³", "Neighbours: Cr1 has 6 B (4 at 2.15 and 2 at 2.46 Å) and 8 Cr at 2.46 Å [CrB₆ octahedron, uneven bonds]. Cr2 has 5 B (2 at 2.14, 1 at 2.15 and 2 at 2.24 Å) and 11 Cr at 2.37 to 2.87 Å. B1 has 10 Cr (8 at 2.24 and 2 at 2.46 Å). B2 has 1 B at 1.80 Å and 8 Cr (4 at 2.14 and 4 at 2.15 Å).", "Formation energy: −0.312 eV per atom, from antiferromagnetic bcc Cr (space group Im-3m) and α-rhombohedral B (space group R-3m).", "Magnetism: no moments. No lower state came from starting with parallel or opposed spins. The first, coarse run had moments, which died in the relaxation.", "Band gap (r²SCAN+D3): none, so it is a metal. The density of states at the Fermi level, averaged over about 0.1 eV, is 0.68 per eV per atom."]}, "run_times": {"this_calculation": ["The learned potential PET-OMat, first guess at the structure, which DFT may not use (16 atoms): 9 s on 4 vCPUs (AMD EPYC).", "r²SCAN+D3 single point, 11 runs (16 atoms): from 6 s (245 k-points, light settings) to 21 s (245 k-points, spin-polarised, light settings) on 4 vCPUs (AMD EPYC), summing to 2.1 min.", "r²SCAN+D3 single point, 14 runs (spin-polarised, light settings): from 6 s (16 atoms, 245 k-points) to 18 s (16 atoms, 200 k-points) on 16 vCPUs, summing to 2.5 min.", "r²SCAN+D3 relaxation, 6 runs (16 atoms, 245 k-points, spin-polarised): from 12 s (8 steps) to 31 s (9 steps) on 16 vCPUs, summing to 1.9 min.", "r²SCAN+D3 single point (16 atoms, 200 k-points, spin-polarised, light settings): 37 s on 4 vCPUs (AMD EPYC).", "r²SCAN+D3 single point, 2 runs (16 atoms, 200 k-points, spin-polarised, light settings): 20 to 47 s each on 16 vCPUs (AMD EPYC).", "r²SCAN+D3 single point with band energies (16 atoms, 300 k-points, bands at 153 k-points): 6 s on 16 vCPUs (AMD EPYC).", "s-dftd3, D3 dispersion energies at several volumes (16 atoms): 1 s on 4 vCPUs (AMD EPYC).", "Together these used 1.7 vCPU-hours."]}}